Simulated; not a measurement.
{"formula": "SrLaO2I", "space_group": "Cmcm", "property": "orbital make-up of the electronic states", "method": {"name": "r²SCAN+rVV10, with Löwdin's projections of the states", "program": "our DFT code", "known_error": "In our tests on 61 crystals, our DFT code and VASP agreed within 0.05 eV on a centre and 1 point on a share nine times in ten, but another choice of orbitals often changes a share by 10 to 60% of itself, and typically moves a centre by 0.1 eV, or by 0.3 for an early metal's d and 0.7 for a metal's p."}, "notes": ["Our DFT code projects the states on free atoms' orbitals, made orthogonal by Löwdin's method, and our own script averages over energy, so counts and shares are approximate.", "A shell's centre is the mean energy of the middle 80% of its filled states, over all its element's atoms, and its marks are the means around their 10% and 90% points. Its count includes its share of the bonds, so a formally empty shell has one too.", "What a shell has below the lowest energy that is counted, as in the 2s bands of N, O and F, is left out, so its count can be short.", "Energies are from the valence-band top, and states are counted down to −12 eV. A shell may have gaps between its marks, so its centre is a mean and needn't be a level. Weight in a distant band can pull a mark far out, and the centre too.", "The shares of the highest filled and the lowest empty state are means over any states that are degenerate with them. Those within 0.3 eV can differ, since a flatter band nearby can outweigh that state.", "The empty d shell of Sr is projected on for the shares, and not for the counts.", "The d shells of Sr and La are wide enough to take in part of the neighbours' states, so their weight in the filled states can be too high.", "The f shell of La is empty in the free atom, so its count is mixed in from other states, and its weight in the filled states depends much on the projection.", "These states are calculated without spin–orbit coupling, which would split I 5p.", "The remaining notes are on the crystal's structure and ground state.", "The gap in r²SCAN+rVV10 is typically 20 to 30% too narrow, by our tests."], "caution": "Some of these results are doubtful; see the notes after them.", "structure": {"cell": {"a": 5.979, "b": 13.464, "c": 5.952}, "sites": [["Sr", "4c", 0, 0.0826, 0.25], ["La", "4c", 0, 0.4222, 0.25], ["O", "8e", 0.2629, 0, 0], ["I", "4c", 0, 0.7517, 0.25]], "relaxed_in": "r²SCAN+rVV10", "starting_structure": "a calculated one, made by putting other elements into a structure from the Materials Project or the Crystallography Open Database and relaxing it with the learned potential PET-OMat"}, "values": {"filled_shells": {"La 5d": {"electrons_per_atom": 1.4, "centre_eV": -1.62, "lower_mark_eV": -2.6, "upper_mark_eV": -0.7}, "La 4f": {"electrons_per_atom": 0.2, "centre_eV": -0.75, "lower_mark_eV": -1.7, "upper_mark_eV": -0.1}, "O 2p": {"electrons_per_atom": 4.9, "centre_eV": -0.97, "lower_mark_eV": -1.9, "upper_mark_eV": -0.2}, "I 5p": {"electrons_per_atom": 5.5, "centre_eV": -1.76, "lower_mark_eV": -2.7, "upper_mark_eV": -0.8}}, "shares_within_0.3_eV_of_the_valence_band_top_percent": {"O 2p": 84, "I 5p": 5, "La 4f": 3, "La 5d": 2, "Sr 4d": 1, "the rest": 4}, "shares_within_0.3_eV_of_the_conduction_band_bottom_percent": {"La 5d": 30, "Sr 4d": 21, "O 2p": 3, "La 4f": 2, "I 5p": 1, "the rest": 44}, "shares_of_the_highest_filled_state_percent": {"O 2p": 89, "La 4f": 3, "La 5d": 2, "I 5p": 2, "Sr 4d": 1, "the rest": 4}, "shares_of_the_lowest_empty_state_percent": {"La 5d": 32, "Sr 4d": 21, "O 2p": 4, "La 4f": 1, "the rest": 42}}, "ground_state": {"method": "r²SCAN+rVV10", "program": "our DFT code", "energy_above_hull_meV_per_atom": 0, "magnetic_order": "none"}, "notes_on_the_results": {"notes": ["The rest of the states lies in shells that aren't named, such as most elements' outer s, or in no orbital, as between the atoms. At the conduction-band bottom it is so large that the named shells are a poor description. Most metals' empty p shells aren't projected on, so their neighbours' counts and shares take in part of that weight.", "The remaining notes are on the crystal's structure and ground state.", "Learned potentials relaxed some other structures of this formula and put them higher, and DFT didn't calculate them, so one may still be lower."]}, "run_times": {"this_property": ["Our DFT code, r²SCAN+rVV10 single point with density of states, 2 runs (10 atoms, 5×5×5 k-mesh, 10×10×10 k-mesh for the density of states): 23 to 31 s each on 16 vCPUs.", "Of these, the runs added for the analysis of the shells (methods run: r²SCAN+rVV10) used 6.1 vCPU-minutes.", "Of these, the runs added for the analysis of the band edges (methods run: r²SCAN+rVV10) used 8.3 vCPU-minutes.", "A calculation may also rest on runs that weren't added for it."]}}